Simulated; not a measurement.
{"formula": "HfTiInN", "space_group": "P-3m1", "property": "electric field gradients and quadrupole couplings", "method": {"name": "r²SCAN", "program": "dft", "known_error": "In our tests on 74 crystals, 83 quadrupole couplings of various elements lay typically 10% from the measured ones, and within 25% four times in five, though small ones can be far off."}, "notes": ["The gradients are for atoms at rest. Vzz is the tensor's principal value of largest size. A coupling is the size of eQVzz/h, for the isotope's tabulated quadrupole moment Q (Stone, IAEA, INDC(NDS)-0833, 2021). A site's number counts its element's sites in the structure's order.", "Spin–orbit coupling is left out, which can move the gradients at and beside Hf and In. In our tests it moved some heavy elements' by next to nothing, and Bi's in Bi₂Se₃ by over half."], "caution": "Some of these results are doubtful; see the notes after them.", "structure": {"cell": {"a": 3.164, "c": 14.38}, "sites": [["Hf", "2d", "1/3", "2/3", 0.089], ["Ti", "2d", "1/3", "2/3", 0.4261], ["In", "2d", "1/3", "2/3", 0.7377], ["N", "1a", 0, 0, 0], ["N", "1b", 0, 0, 0.5]], "relaxed_in": "r²SCAN", "starting_structure": "a calculated one, made by putting other elements into a structure from the Materials Project or the Crystallography Open Database and relaxing it with the learned potential PET-OMat"}, "values": {"sites": {"Hf": {"Vzz_1e21_V_per_m2": 9.5, "asymmetry": 0.0, "isotope": "177Hf", "quadrupole_coupling_size_MHz": 774, "highest_NQR_line_MHz": 166}, "Ti": {"Vzz_1e21_V_per_m2": 1.77, "asymmetry": 0.0, "isotope": "49Ti", "quadrupole_coupling_size_MHz": 10.5, "highest_NQR_line_MHz": 2.26}, "In": {"Vzz_1e21_V_per_m2": -22.7, "asymmetry": 0.0, "Vzz_axis": "along c", "isotope": "115In", "quadrupole_coupling_size_MHz": 423, "highest_NQR_line_MHz": 70.5}, "N1": {"Vzz_1e21_V_per_m2": 0.19, "asymmetry": 0.0, "isotope": "14N", "quadrupole_coupling_size_MHz": 0.094, "highest_NQR_line_MHz": 0.07}, "N2": {"Vzz_1e21_V_per_m2": -0.46, "asymmetry": 0.0, "isotope": "14N", "quadrupole_coupling_size_MHz": 0.226, "highest_NQR_line_MHz": 0.17}}}, "ground_state": {"method": "r²SCAN", "program": "dft", "energy_above_hull_meV_per_atom": 15, "magnetic_order": "none"}, "notes_on_the_results": {"notes": ["By Löwdin's projections, In's p orbital along the axis of Vzz holds 1.06 electrons, and the two across it 0.65 each on average. These counts move charge from anions to cations, so they compare only between sites with like neighbours, and to about 0.03 electron. In our tests such counts followed large changes of a gradient, but not always those of about 10%.", "At Hf, Ti, N1 and N2, a coarser mesh of k-points may change the gradient by up to a quarter, or by 0.04 × 10²¹ V/m² where it is small."]}, "run_times": {"this_property": ["r²SCAN single point with electric field gradients, 2 runs (8 atoms): 12 s (2,000 k-points) and 22 s (3,528 k-points) on 16 vCPUs (AMD EPYC).", "r²SCAN single point (8 atoms, 972 k-points): 25 s on 4 vCPUs (AMD EPYC).", "Together these used 11 vCPU-minutes."]}}